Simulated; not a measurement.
{"formula": "La2CuAsS5", "space_group": "Cmc2_1", "property": "lattice thermal conductivity", "of": {"temperature_K": 300}, "method": {"name": "harmonic phonons by finite displacements in r²SCAN", "program": "Our DFT code for the forces and phonopy 4.13 for the interpolation, with our own scripts for the force constants and sums", "known_error": "In our tests of r²SCAN, 11 of 136 crystals with a measured structure had an imaginary mode, and in 7 crystals whose lowest mode was at 20i to 73i cm⁻¹, VASP's lay within 9 cm⁻¹ of it."}, "notes": ["Wavevectors q are in the reciprocal axes of the conventional cell.", "The remaining notes are on the crystal's structure and ground state.", "r²SCAN puts Cu's and Ag's filled d levels too high, so such a compound's gap is typically 0.6 to 1.1 eV too narrow, and can close."], "values": {"conductivity_W_per_m_K": null}, "structure": {"cell": {"a": 4.062, "b": 17.313, "c": 11.367}, "sites": [["La", "4a", 0, 0.1175, 0], ["La", "4a", 0, 0.1215, 0.3764], ["Cu", "4a", 0, 0.2455, 0.5748], ["As", "4a", 0, 0.4098, 0.2099], ["S", "4a", 0, 0.0355, 0.6229], ["S", "4a", 0, 0.3014, 0.3625], ["S", "4a", 0, 0.3091, 0.0368], ["S", "4a", 0, 0.3538, 0.6854], ["S", "4a", 0, 0.4919, 0.3892]], "relaxed_in": "r²SCAN", "starting_structure": "a calculated one from the Alexandria database"}, "ground_state": {"method": "r²SCAN", "program": "our DFT code", "energy_above_hull_meV_per_atom": 109, "magnetic_order": "none"}, "notes_on_the_results": {"notes": ["No conductivity was calculated, since the Boltzmann equation needs every phonon to be real.", "There are imaginary modes at 2 of the 6 wavevectors that were calculated. The lowest calculated mode is 77i cm⁻¹ at q = (1/2, 1/2, 0). It has 67% of its kinetic energy on S and 18% on Cu. S moves furthest. So the crystal would distort at 0 K, unless zero-point motion prevents it. Heat can make such a structure stable, which harmonic phonons can't show."]}, "run_times": {"this_property": ["Our DFT code, r²SCAN single point, 145 runs: from 21 s (18 atoms, 160 k-points) to 3.5 min (36 atoms, 80 k-points) on 16 vCPUs, summing to 4.0 h.", "Our DFT code, r²SCAN DFPT permittivity and Born charges with their ground state (18 atoms, 81 k-points, further k-points of its own for the field's response): 1.9 min on 16 vCPUs (AMD EPYC).", "phonopy, phonon spectrum and thermal properties from given force constants (18 atoms): 3 s on 4 vCPUs (AMD EPYC).", "phonopy, phonon density of states from given force constants (18 atoms): 2 s on 4 vCPUs (AMD EPYC).", "Together these used 64 vCPU-hours."]}}